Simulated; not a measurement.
{"formula": "Co2FeGe", "space_group": "Fm-3m", "property": "relaxed structure and ground state", "method": {"name": "LDA", "program": "dft", "in_general": "The crystal is relaxed with density functional theory in a plane-wave PAW code, using LDA, the local density approximation, with spin. DFT starts from a learned potential's guess (PET-MAD or PET-OMat) where that lies near the starting structure, and from the starting structure too where the guess goes far. A few collinear magnetic orders are tried wherever a moment survives, and the relaxation keeps the starting symmetry unless such an order lowers it. All this is at 0 K, for perfectly ordered crystals, without zero-point energy, spin–orbit coupling, a Hubbard U or long-range dispersion forces.", "caveats": ["Its PAW files were made for PBE, and in tests two programs' LDA formation energies typically differed by 0.01 eV per atom, and by 0.02 in oxides."]}, "values": {"volume_Å3_per_atom": 10.85, "density_g_per_cm3": 9.42, "formation_energy_eV_per_atom": -0.128, "band_gap_eV": 0.0, "magnetic_order": "ferromagnetic", "net_spin_moment_μB_per_formula_unit": 4.99, "largest_atomic_spin_moment_μB": 2.58}, "structure": {"cell": {"a": 5.579}, "sites": [["Co", "8c", 0.25, 0.25, 0.25], ["Fe", "4a", 0, 0, 0], ["Ge", "4b", 0.5, 0.5, 0.5]], "relaxed_in": "LDA", "starting_structure": "a calculated one from the Materials Project", "before_relaxation": {"space_group": "Fm-3m", "cell": {"a": 5.703}, "sites": [["Co", "8c", 0.25, 0.25, 0.25], ["Fe", "4a", 0, 0, 0], ["Ge", "4b", 0.5, 0.5, 0.5]]}}, "notes_on_the_results": {"notes": ["Relaxed Co₂FeGe: space group Fm-3m, 4 atoms in the primitive cell, 10.85 Å³ per atom, 9.42 g/cm³", "Neighbours: Co has 4 Fe at 2.42 Å, 4 Ge at 2.42 Å and 6 Co at 2.79 Å. Fe has 8 Co at 2.42 Å and 6 Ge at 2.79 Å. Ge has 8 Co at 2.42 Å and 6 Fe at 2.79 Å. The shortest Fe–Fe distance is 3.95 Å and Ge–Ge 3.95 Å.", "Formation energy: −0.128 eV per atom, from ferromagnetic hcp Co (space group P6_3/mmc), hcp Fe (space group P6_3/mmc; LDA puts this form 160 meV per atom lower than bcc Fe) and Ge (space group Fd-3m).", "Magnetism: ferromagnetic, with a net moment of 4.99 μB per formula unit (μ₀M = 1.340 T). The moments within atomic spheres, whose radii are about 0.4 of each atom's shortest bond and so grow with it, are Co 1.20, Fe 2.58 μB.", "This is the lowest state found from nine collinear starts. On the structure relaxed from parallel spins, rougher runs with fewer k-points give the states these energies in meV per Co or Fe atom, by the share of pairs that are opposed: parallel, 0; 1/4 of Co–Fe at 2.42 Å, 1/3 of Co–Co at 2.79 Å and half of Fe–Fe at 3.95 Å (0.9 μB on Co), +63; 1/4 of Co–Fe at 2.42 Å, half of Co–Co at 2.79 Å and half of Fe–Fe at 3.95 Å (0.8 μB on Co), +72. With each relaxed and with the full k-points, the best other state of this shape lies 59 meV per Co or Fe atom higher. One opposed order ends in a cell of another shape, which differs from this one by a strain of up to 9%, and lies 29 meV per Co or Fe atom above this state. That isn't a coupling of the spins, and isn't counted as one. An order that turns over less often, as with two layers up and two down, or unevenly, as with one spin in four, lies closer to parallel spins, at +29 meV per Co or Fe atom with the full k-points, but isn't counted as the best other state. The list leaves out further states, from +99 up.", "Band gap (LDA): none, so it is a metal. The density of states at the Fermi level, averaged over about 0.1 eV, is 1.47 per eV per atom. Its spin polarisation is 72%, in favour of the minority spin."]}, "run_times": {"this_calculation": ["LDA single point, 10 runs: from 3 s (4 atoms, 6×6×6 k-mesh, spin-polarised) to 18 s (16 atoms, 256 k-points, spin-polarised, light settings) on 4 vCPUs (AMD EPYC), summing to 77 s.", "LDA single point (16 atoms, 504 k-points, spin-polarised): 10 s on 16 vCPUs (AMD EPYC).", "LDA relaxation, 2 runs (4 atoms, spin-polarised, 6 steps): 5 s (1,024 k-points) and 13 s (17×17×17 k-mesh) on 4 vCPUs (AMD EPYC).", "LDA relaxation, 4 runs (spin-polarised): from 7 s (8 atoms, 500 k-points, 6 steps) to 21 s (16 atoms, 210 k-points, 9 steps) on 16 vCPUs, summing to 44 s.", "LDA single point, 3 runs (spin-polarised, light settings): from 4 s (4 atoms, 9×9×9 k-mesh) to 18 s (8 atoms, 512 k-points) on 4 vCPUs (AMD EPYC), summing to 28 s.", "LDA single point with band energies (4 atoms, 17×17×17 k-mesh, bands at 177 k-points, spin-polarised): 8 s on 4 vCPUs (AMD EPYC).", "Together these used 23 vCPU-minutes."]}}